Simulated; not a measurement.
{"formula": "RbI", "space_group": "Fm-3m", "property": "sound speeds, the Debye temperature, and rough estimates of the thermal conductivity", "method": {"name": "Christoffel's equation for sound, starting from the crystal as relaxed in PBE", "program": "dft", "run_in": "PBE", "by_quantity": ["Debye temperature, longitudinal speed of sound, transverse speed of sound: PBE, from the elastic constants"], "in_general": "The elastic constants, from strained cells in the ground state's own method, give the speeds and the Debye temperature. Cahill's model gives the conductivity of a glass, and Slack's formula a rough one for the crystal, with no scattering calculated and the anharmonicity guessed from Poisson's ratio. In our test on 51 measured crystals, with r²SCAN's elastic constants, Slack's was typically off by a factor of 2.6, either way. The ground state's own program gives the stresses. Our own scripts fit the elastic constants to them, and apply the published formulas."}, "structure": {"cell": {"a": 7.488}, "sites": [["Rb", "4a", 0, 0, 0], ["I", "4b", 0.5, 0.5, 0.5]], "relaxed_in": "PBE", "starting_structure": "a measured one from the Crystallography Open Database"}, "values": {"longitudinal_sound_speed_of_a_polycrystal_in_km/s": 2.17, "shear_sound_speed_of_a_polycrystal_in_km/s": 1.2, "Debye_mean_of_the_sound_speeds_in_km/s": 1.29, "highest_sound_speed_in_any_direction_in_km/s": 2.55, "lowest_sound_speed_in_any_direction_in_km/s": 0.95, "acoustic_impedance_of_a_polycrystal_in_MRayl": 7.3, "Debye_temperature_from_the_elastic_constants_in_K": 103, "least_lattice_thermal_conductivity_at_300_K_by_Cahill's_model_in_W/(m_K)": 0.18, "lattice_thermal_conductivity_at_300_K_by_Slack's_formula_in_W/(m_K)": 1.0}, "notes_on_the_results": {"notes": ["Sound, from the elastic constants by the DFT code's PBE: in a polycrystal 2.17 km/s lengthwise and 1.20 in shear, from a bulk modulus of 9.4 GPa, a shear modulus of 4.8 GPa and a density of 3.36 g/cm³. Its acoustic impedance is 7.3 MRayl.", "The three waves' speeds in km/s are 2.55, 0.95 and 0.95 along a. Over all directions they range from 0.95 to 2.55.", "Debye temperature: 103 K, from a mean speed of 1.29 km/s, which is over the single crystal's directions and weights the slowest waves most.", "Cahill's model gives 0.18 W/(m K) at 300 K for the conductivity that its lattice would have as a glass, which is roughly the least that it could have.", "Slack's formula gives 1 W/(m K) at 300 K, for 2 atoms in the primitive cell and a Grüneisen parameter of 1.66, which is only guessed from Poisson's ratio, 0.28. No scattering of phonons was calculated."]}, "run_times": {"this_calculation": ["PBE relaxation in a fixed cell for the elastic constants, 2 runs (2 atoms, 6×6×6 k-mesh, 1 step): 2 to 6 s each on 4 vCPUs (Intel Xeon)."]}}